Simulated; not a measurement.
{"material": "amorphous SiO₂/largely crystalline HfO₂ with an oxide layer of 50% Ac and 50% Sn", "family": "dipole layers between amorphous silica and largely crystalline hafnia", "design": {"dopant": "Ac", "codopant": "Sn", "share": 50}, "added_cations_1e14_per_cm2": {"Ac": 3.63, "Sn": 3.63}, "method": "Learned potentials made this structure. NEP89 quenched the two films, and PET-MAD relaxed them, and then, with every mass set to 25 u, melted the middle of the stack at 5000 K, held it at 3200 K for 4.5 ps, cooled it to 1400 K in 9 ps and then to 100 K, and relaxed it. r²SCAN at 500 eV (PAW, Γ point, dipole correction) then relaxed it for up to 12 steps, towards 0.12 eV/Å. Atoms tagged 0 stayed where the potentials put them, and those tagged 2 moved as one body. The undoped stacks' and crystalline oxides' values were calculated beforehand in the DFT code, with the same PAW files. A threshold shift is the vacuum step of a blank, which is the same stack with a layer of HfO₂, less this stack's.", "check_against_measurements": "This method missed its check: for six elements, differences between mean shifts were 0.32 V off, where 0.25 was allowed and predicting no change gives 0.44. That supports a large change's direction, and not its size. The other quantities are unchecked. No measured shift was compared for Ac. No measured shift was compared for Sn.", "limits": "There is no silicon channel, gate metal or fixed charge, and the layer was put at the interface by hand. The potentials have no explicit long-range electrostatics. PET-MAD's energies favour large dipoles more than r²SCAN's do, so it probably exaggerates differences between layers. The slab's free faces can set its gap. The melt's height is fixed by an assumed volume for each oxide, which the added thickness mostly repeats.", "note": "This is one small glass. Its step scatters from glass to glass by 0.6 to 1.2 V, depending on the layer, so only the mean of many is a prediction. A state's shares are as the DFT code divides it among the atoms, and another division would give other shares.", "zero_of_the_shifts": "The blank only adds HfO₂ to HfO₂, which should shift nothing, yet its vacuum step lies 0.26 ± 0.05 V from that of the stack with no layer, for an unknown cause. So the zero of these shifts is unsure by about that much, and those from the blank were mostly more negative than the measured ones.", "threshold_shift_of_all_cells_V": {"mean": -0.503, "standard_error": 0.077, "cells": 111, "mean_from_the_stack_with_no_layer": -0.244}, "r2SCAN": {"vacuum_step_hafnia_less_silica_eV": -0.563, "slab_gap_eV": 2.37, "highest_filled_state_shares": {"O": 0.95, "Si": 0.01, "Hf": 0.04, "Ac": 0.0, "Sn": 0.0}, "lowest_empty_state_shares": {"O": 0.58, "Si": 0.03, "Hf": 0.04, "Ac": 0.02, "Sn": 0.33}, "threshold_shift_V": -0.405, "largest_force_left_eV_per_angstrom": 1.658, "dopants": {"Ac": {"effective_coordination_number": 5.85, "oxygen_bond_angstrom": 2.57, "share_of_its_oxygens_on_Si": 0.24, "share_of_its_oxygens_on_Hf": 0.62}, "Sn": {"effective_coordination_number": 4.48, "oxygen_bond_angstrom": 1.997, "share_of_its_oxygens_on_Si": 0.47, "share_of_its_oxygens_on_Hf": 0.41}}, "Si_O_Si_bridges": 39, "oxygens_on_one_Si": 18, "O_O_bonds": 0}, "structure_from_the_learned_potentials": {"cell_angstrom": [10.5, 10.5, 30.0], "elements": "O O O Si O O Si O O Si Si Si O O Si Si O Si O Si O Si Si Si O O Si O Si O O O Si Si O O Si O O Si O O Si O O O O O O O O O O Si O Si Si O O Si O O O O O O O O Si O O O O Hf Hf O O O O O O O O Hf Hf O O Hf O O O Hf O O O O Hf Hf O O O O Hf O Hf O O O Hf O Hf Hf O O O O O Hf Hf Hf O O O Hf Hf O O Hf O Hf O O O Hf O Hf O O O O Hf O Hf O O Ac O Ac O Sn O O Ac Sn O O O O O O Ac Sn O O Sn O", "tags": "0110111100111100010000100000110111010111101111010000110011100111100010102121122122212112121111111122221112222122121112211221221112222211211222111111111111111111111111", "positions_angstrom": [[9.99, 1.163, 5.552], [6.658, 8.818, 10.649], [3.929, 7.636, 14.218], [6.334, 0.602, 7.342], [10.238, 8.201, 9.487], [6.516, 8.144, 15.2], [0.903, 5.627, 12.09], [9.526, 1.44, 10.215], [8.33, 4.993, 8.045], [7.31, 4.896, 9.309], [0.345, 1.563, 9.357], [3.692, 7.563, 9.527], [8.827, 7.886, 11.641], [1.438, 2.442, 10.167], [10.016, 8.405, 7.933], [2.273, 7.023, 7.162], [2.165, 5.665, 6.264], [7.32, 7.476, 11.198], [5.89, 4.426, 8.629], [10.462, 2.546, 6.342], [2.137, 4.033, 8.334], [7.879, 7.685, 6.119], [3.764, 5.341, 11.67], [8.198, 4.75, 6.428], [9.816, 9.944, 7.432], [5.176, 10.099, 6.79], [4.969, 8.501, 7.012], [7.59, 0.715, 6.324], [4.175, 0.59, 12.047], [7.222, 6.346, 10.037], [8.616, 7.689, 7.557], [2.611, 0.462, 11.616], [7.29, 9.562, 15.241], [10.269, 8.216, 11.08], [2.608, 6.528, 8.688], [7.787, 3.82, 10.403], [9.007, 10.452, 6.107], [2.449, 5.52, 12.605], [3.409, 4.174, 10.612], [6.511, 10.383, 10.312], [4.399, 10.034, 13.278], [3.49, 7.952, 6.568], [4.168, 2.975, 19.963], [0.798, 7.172, 11.688], [7.266, 0.787, 11.389], [4.447, 2.084, 12.568], [8.546, 9.016, 5.356], [10.45, 5.291, 13.334], [6.987, 0.029, 8.707], [0.841, 7.789, 7.212], [8.214, 6.169, 5.585], [1.482, 3.083, 5.981], [4.198, 6.669, 10.796], [3.461, 9.198, 14.364], [6.249, 7.796, 6.274], [5.566, 3.624, 7.23], [1.961, 3.916, 9.919], [8.14, 9.537, 16.676], [1.219, 0.172, 9.249], [2.477, 4.132, 6.749], [10.492, 2.224, 7.924], [4.883, 4.985, 12.795], [4.94, 0.23, 10.644], [2.777, 8.777, 10.1], [2.692, 2.499, 20.609], [5.664, 2.043, 7.542], [4.088, 3.887, 6.602], [4.992, 8.235, 8.601], [1.831, 10.006, 10.592], [6.736, 4.058, 6.181], [0.825, 4.829, 10.671], [9.41, 3.754, 5.998], [3.621, 0.43, 22.631], [9.971, 0.404, 20.521], [2.209, 5.687, 23.116], [5.905, 5.636, 18.247], [4.766, 2.588, 15.58], [8.83, 2.188, 24.595], [8.832, 9.184, 24.596], [1.145, 3.848, 18.56], [1.094, 0.437, 22.83], [6.345, 3.938, 22.831], [0.772, 9.188, 24.642], [6.603, 0.291, 20.169], [10.126, 0.436, 24.223], [9.511, 6.355, 16.027], [9.321, 1.69, 15.978], [2.21, 9.187, 23.116], [8.62, 0.561, 19.075], [8.831, 5.688, 24.598], [5.02, 9.494, 20.418], [0.763, 4.076, 20.436], [7.202, 3.111, 17.408], [3.448, 4.83, 16.62], [7.465, 1.952, 21.017], [2.393, 9.126, 21.103], [9.275, 7.882, 17.258], [4.605, 0.871, 16.758], [8.873, 7.431, 22.638], [3.58, 9.185, 24.589], [8.874, 0.432, 22.639], [0.771, 2.188, 24.643], [1.899, 9.922, 17.594], [7.827, 7.613, 18.7], [5.325, 4.292, 17.005], [6.346, 0.439, 22.83], [3.62, 3.934, 22.632], [1.092, 3.937, 22.828], [4.873, 7.437, 24.217], [9.71, 5.315, 20.321], [7.461, 9.188, 23.123], [2.208, 2.188, 23.115], [7.64, 9.19, 20.99], [6.019, 2.187, 24.644], [6.397, 0.419, 15.606], [10.393, 2.318, 20.798], [2.317, 1.337, 16.631], [4.873, 0.436, 24.216], [10.126, 3.936, 24.222], [5.65, 6.713, 14.174], [0.289, 9.176, 16.709], [1.095, 7.436, 22.829], [6.346, 7.438, 22.832], [3.387, 0.206, 20.371], [4.873, 3.937, 24.216], [6.02, 5.687, 24.644], [1.993, 5.814, 20.866], [8.788, 7.399, 20.394], [7.3, 3.143, 13.26], [7.46, 2.188, 23.122], [3.578, 2.185, 24.586], [3.58, 5.688, 24.587], [0.773, 5.686, 24.642], [10.125, 7.436, 24.222], [3.685, 0.138, 18.424], [1.378, 7.665, 20.132], [3.622, 7.433, 22.631], [6.176, 0.63, 18.176], [0.86, 4.036, 15.662], [8.87, 3.935, 22.639], [7.46, 5.688, 23.124], [6.02, 9.189, 24.644], [2.165, 3.353, 16.985], [2.477, 8.187, 18.594], [3.8, 9.72, 15.914], [9.005, 3.886, 14.918], [0.484, 9.621, 11.498], [7.616, 3.989, 19.807], [9.743, 2.28, 13.064], [7.889, 1.101, 17.192], [6.662, 6.968, 12.565], [10.348, 7.336, 18.866], [5.106, 6.906, 20.107], [8.408, 2.362, 11.59], [10.277, 8.848, 20.832], [1.907, 9.428, 14.156], [7.239, 6.047, 20.979], [4.943, 4.322, 20.299], [8.347, 9.769, 14.073], [4.134, 2.878, 18.261], [10.442, 0.238, 14.195], [1.043, 6.137, 15.21], [6.066, 4.924, 15.142], [4.966, 1.616, 20.438], [5.426, 3.264, 13.786], [1.163, 0.184, 19.322]]}, "structure_after_r2SCAN": {"cell_angstrom": [10.5, 10.5, 30.0], "elements": "O O O Si O O Si O O Si Si Si O O Si Si O Si O Si O Si Si Si O O Si O Si O O O Si Si O O Si O O Si O O Si O O O O O O O O O O Si O Si Si O O Si O O O O O O O O Si O O O O Hf Hf O O O O O O O O Hf Hf O O Hf O O O Hf O O O O Hf Hf O O O O Hf O Hf O O O Hf O Hf Hf O O O O O Hf Hf Hf O O O Hf Hf O O Hf O Hf O O O Hf O Hf O O O O Hf O Hf O O Ac O Ac O Sn O O Ac Sn O O O O O O Ac Sn O O Sn O", "tags": "0110111100111100010000100000110111010111101111010000110011100111100010102121122122212112121111111122221112222122121112211221221112222211211222111111111111111111111111", "positions_angstrom": [[9.99, 1.163, 5.552], [7.013, 8.858, 10.692], [4.092, 7.317, 14.533], [6.334, 0.602, 7.342], [10.029, 8.343, 9.497], [6.965, 8.226, 14.885], [1.178, 5.688, 11.876], [9.638, 1.165, 10.109], [8.33, 4.993, 8.045], [7.31, 4.896, 9.309], [0.443, 1.4, 9.244], [3.759, 7.493, 9.498], [8.955, 7.524, 11.742], [1.578, 2.246, 10.042], [10.016, 8.405, 7.933], [2.273, 7.023, 7.162], [2.165, 5.665, 6.264], [7.383, 7.408, 11.259], [5.89, 4.426, 8.629], [10.462, 2.546, 6.342], [2.137, 4.033, 8.334], [7.879, 7.685, 6.119], [4.021, 5.244, 11.585], [8.198, 4.75, 6.428], [9.816, 9.944, 7.432], [5.176, 10.099, 6.79], [4.969, 8.501, 7.012], [7.59, 0.715, 6.324], [4.233, 0.316, 11.991], [7.216, 6.318, 10.068], [8.616, 7.689, 7.557], [2.63, 0.356, 11.623], [7.677, 9.67, 14.714], [10.259, 8.119, 11.043], [2.608, 6.528, 8.688], [7.883, 3.803, 10.341], [9.007, 10.452, 6.107], [2.71, 5.717, 12.468], [3.505, 4.016, 10.648], [6.613, 10.361, 10.3], [4.347, 9.512, 12.981], [3.49, 7.952, 6.568], [5.195, 3.38, 19.554], [1.006, 7.097, 11.154], [7.202, 0.975, 11.274], [4.559, 1.703, 12.738], [8.546, 9.016, 5.356], [10.857, 5.718, 13.259], [6.987, 0.029, 8.707], [0.841, 7.789, 7.212], [8.214, 6.169, 5.585], [1.482, 3.083, 5.981], [4.395, 6.52, 10.642], [3.656, 8.871, 14.318], [6.249, 7.796, 6.274], [5.566, 3.624, 7.23], [2.08, 3.741, 9.898], [8.695, 9.873, 16.022], [1.322, 0.002, 9.176], [2.477, 4.132, 6.749], [10.492, 2.224, 7.924], [5.082, 4.789, 12.738], [5.006, 0.034, 10.598], [2.889, 8.687, 10.163], [3.706, 2.913, 20.197], [5.664, 2.043, 7.542], [4.088, 3.887, 6.602], [4.992, 8.235, 8.601], [1.888, 9.881, 10.559], [6.736, 4.058, 6.181], [0.951, 4.567, 10.741], [9.41, 3.754, 5.998], [4.704, 0.82, 22.174], [10.814, 0.903, 20.136], [3.291, 6.076, 22.659], [7.299, 5.859, 17.848], [5.445, 2.873, 15.353], [9.912, 2.578, 24.139], [9.914, 9.574, 24.14], [2.497, 4.453, 18.068], [2.176, 0.827, 22.374], [7.427, 4.328, 22.374], [1.854, 9.577, 24.186], [7.524, 0.623, 19.662], [11.208, 0.826, 23.766], [10.486, 6.962, 15.7], [10.083, 1.908, 15.471], [3.292, 9.576, 22.659], [9.552, 0.72, 18.544], [9.913, 6.078, 24.141], [5.982, 9.888, 19.946], [1.984, 4.516, 19.947], [8.322, 3.324, 16.988], [4.886, 5.35, 16.018], [8.634, 2.175, 20.509], [3.422, 9.438, 20.615], [10.012, 8.439, 16.929], [5.24, 1.04, 16.294], [9.955, 7.821, 22.182], [4.662, 9.574, 24.132], [9.956, 0.822, 22.183], [1.854, 2.577, 24.187], [2.566, 10.412, 17.301], [8.598, 8.235, 18.372], [6.582, 4.495, 16.783], [7.428, 0.829, 22.374], [4.702, 4.324, 22.176], [2.174, 4.326, 22.371], [5.955, 7.826, 23.761], [11.009, 5.858, 19.925], [8.544, 9.578, 22.667], [3.29, 2.578, 22.658], [8.648, 9.65, 20.583], [7.102, 2.577, 24.187], [6.558, 0.343, 14.914], [11.268, 2.892, 20.058], [3.19, 1.849, 16.318], [5.955, 0.826, 23.759], [11.208, 4.326, 23.765], [5.987, 6.558, 14.377], [0.856, 9.887, 16.376], [2.177, 7.826, 22.373], [7.429, 7.828, 22.376], [4.312, 0.594, 19.963], [5.955, 4.326, 23.76], [7.102, 6.076, 24.188], [3.168, 6.231, 20.429], [9.741, 7.919, 19.996], [7.7, 3.003, 13.076], [8.542, 2.578, 22.666], [4.66, 2.575, 24.129], [4.662, 6.078, 24.131], [1.855, 6.075, 24.186], [11.208, 7.826, 23.765], [4.501, 0.366, 18.004], [2.263, 8.01, 19.735], [4.704, 7.822, 22.174], [6.992, 0.95, 17.598], [2.097, 4.831, 15.237], [9.953, 4.325, 22.183], [8.543, 6.077, 22.668], [7.102, 9.579, 24.187], [3.455, 3.912, 16.478], [3.08, 8.612, 18.083], [3.86, 9.919, 15.559], [9.533, 4.079, 14.511], [0.554, 9.486, 11.505], [8.962, 4.346, 19.479], [10.149, 2.424, 12.696], [8.792, 1.324, 16.806], [6.531, 6.977, 12.543], [11.128, 7.864, 18.438], [6.214, 7.245, 19.744], [8.641, 2.297, 11.387], [11.26, 9.337, 20.417], [2.043, 8.518, 14.083], [8.383, 6.406, 20.542], [5.963, 4.731, 19.806], [8.692, 9.892, 13.498], [5.116, 3.284, 17.856], [10.84, 0.302, 13.852], [1.677, 6.664, 14.647], [7.229, 5.001, 14.864], [5.976, 1.994, 19.953], [5.829, 3.046, 13.426], [2.112, 0.73, 19.091]]}, "run_times": ["melt and quench of 2 cells with the learned potential PET-MAD, 64 runs (166 atoms): 2,729 to 7,114 s each on 4 vCPUs (AMD EPYC, Intel Xeon).", "r²SCAN relaxation, 127 runs (166 atoms): 375 to 3,554 s each on 16 vCPUs (AMD EPYC, Intel Xeon).", "HSE06 single point, 3 runs (166 atoms): 745 to 1,917 s each on 16 vCPUs (AMD EPYC, Intel Xeon)."]}